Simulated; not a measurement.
{"material": "amorphous SiO₂/largely crystalline HfO₂ with an oxide layer of 75% Sr and 25% Zr", "family": "dipole layers between amorphous silica and largely crystalline hafnia", "design": {"dopant": "Sr", "codopant": "Zr", "share": 25}, "added_cations_1e14_per_cm2": {"Sr": 5.44, "Zr": 1.81}, "method": "Learned potentials made this structure. NEP89 quenched the two films, and PET-MAD relaxed them, and then, with every mass set to 25 u, melted the middle of the stack at 5000 K, held it at 3200 K for 4.5 ps, cooled it to 1400 K in 9 ps and then to 100 K, and relaxed it. r²SCAN at 500 eV (PAW, Γ point, dipole correction) then relaxed it for up to 12 steps, towards 0.12 eV/Å. Atoms tagged 0 stayed where the potentials put them, and those tagged 2 moved as one body. The undoped stacks' and crystalline oxides' values were calculated beforehand in the DFT code, with the same PAW files. A threshold shift is the vacuum step of a blank, which is the same stack with a layer of HfO₂, less this stack's.", "check_against_measurements": "This method missed its check: for six elements, differences between mean shifts were 0.32 V off, where 0.25 was allowed and predicting no change gives 0.44. That supports a large change's direction, and not its size. The other quantities are unchecked. Measured with Sr alone, in other stacks: the most negative of five caps of unknown dose (Kirsch et al., Applied Physics Letters, 2008), whose shifts were 0.25 to 0.6 V in size (Sivasubramani et al., VLSI Symposium 2007). No measured shift was compared for Zr.", "limits": "There is no silicon channel, gate metal or fixed charge, and the layer was put at the interface by hand. The potentials have no explicit long-range electrostatics. PET-MAD's energies favour large dipoles more than r²SCAN's do, so it probably exaggerates differences between layers. The slab's free faces can set its gap. The melt's height is fixed by an assumed volume for each oxide, which the added thickness mostly repeats.", "note": "This is one small glass. Its step scatters from glass to glass by 0.6 to 1.2 V, depending on the layer, so only the mean of many is a prediction. A state's shares are as the DFT code divides it among the atoms, and another division would give other shares.", "zero_of_the_shifts": "The blank only adds HfO₂ to HfO₂, which should shift nothing, yet its vacuum step lies 0.26 ± 0.05 V from that of the stack with no layer, for an unknown cause. So the zero of these shifts is unsure by about that much, and those from the blank were mostly more negative than the measured ones.", "threshold_shift_of_all_cells_V": {"mean": -1.057, "standard_error": 0.075, "cells": 128, "mean_from_the_stack_with_no_layer": -0.793}, "r2SCAN": {"vacuum_step_hafnia_less_silica_eV": -1.366, "slab_gap_eV": 3.248, "highest_filled_state_shares": {"O": 0.95, "Si": 0.03, "Hf": 0.0, "Sr": 0.02, "Zr": 0.0}, "lowest_empty_state_shares": {"O": 0.4, "Si": 0.0, "Hf": 0.59, "Sr": 0.0, "Zr": 0.01}, "threshold_shift_V": -0.311, "largest_force_left_eV_per_angstrom": 0.109, "dopants": {"Sr": {"effective_coordination_number": 5.36, "oxygen_bond_angstrom": 2.559, "share_of_its_oxygens_on_Si": 0.61, "share_of_its_oxygens_on_Hf": 0.54}, "Zr": {"effective_coordination_number": 5.57, "oxygen_bond_angstrom": 2.098, "share_of_its_oxygens_on_Si": 0.25, "share_of_its_oxygens_on_Hf": 0.83}}, "Si_O_Si_bridges": 41, "oxygens_on_one_Si": 14, "O_O_bonds": 0}, "structure_from_the_learned_potentials": {"cell_angstrom": [10.5, 10.5, 29.0], "elements": "O O O O Si O O Si Si Si O O Si O O O O Si Si O O O O O Si Si O Si O O O O O Si Si Si O Si Si Si Si O O O O O O Si O O O O O O O O O O Si Si Si O O Si O O Si O O O Si O O O Hf O O Hf O O O Hf O O Hf O Hf Hf O O O O Hf Hf Hf O O O Hf Hf O O O O O O O Hf Hf Hf Hf O O Hf Hf O O O O Hf O O Hf Hf O Hf O Hf O O O Hf O O O O O O Hf O O O O O O O Sr O Sr O Zr Sr O O O Zr Sr O O Sr Sr O", "tags": "010010111110011101101110100110101000000001110010011010100001000001101110212112121222212221121112211222222211111112221111121121121212121222221211111111111111111111", "positions_angstrom": [[6.782, 2.084, 7.423], [8.791, 8.569, 10.772], [2.41, 1.189, 8.22], [6.141, 0.869, 5.183], [9.508, 5.953, 13.573], [6.708, 7.78, 6.451], [6.839, 4.066, 18.584], [10.43, 0.835, 11.428], [10.36, 5.206, 9.744], [8.102, 8.936, 14.995], [8.89, 2.527, 17.372], [4.824, 8.987, 5.304], [7.979, 6.825, 6.87], [5.075, 2.471, 11.948], [4.16, 5.879, 10.226], [9.92, 3.73, 10.334], [10.348, 5.186, 8.105], [2.423, 0.47, 9.656], [8.169, 7.37, 9.798], [9.706, 1.882, 7.825], [1.358, 1.007, 10.716], [8.191, 9.108, 13.389], [9.101, 6.104, 10.249], [5.014, 4.557, 7.62], [4.821, 2.063, 10.467], [10.426, 5.354, 6.49], [1.465, 5.712, 6.038], [9.366, 3.506, 11.851], [2.212, 9.393, 9.226], [2.702, 5.34, 8.315], [10.109, 4.68, 12.747], [10.083, 3.88, 5.933], [10.37, 9.965, 12.285], [9.359, 0.531, 8.66], [7.016, 2.098, 5.81], [4.957, 0.007, 5.911], [5.346, 5.989, 5.361], [6.513, 0.741, 8.28], [1.21, 9.049, 7.943], [5.143, 7.518, 5.971], [9.977, 2.309, 6.279], [6.616, 7.286, 10.052], [10.111, 2.096, 12.404], [7.918, 5.99, 13.884], [9.336, 6.486, 5.994], [7.905, 10.429, 8.298], [3.846, 0.676, 10.35], [2.366, 6.455, 7.188], [0.948, 1.643, 5.944], [1.262, 5.672, 10.429], [6.101, 1.286, 9.728], [7.331, 5.355, 7.059], [9.993, 7.329, 12.85], [8.602, 1.874, 5.47], [4.213, 3.347, 9.599], [1.222, 7.476, 7.734], [6.362, 3.542, 5.41], [3.753, 7.246, 6.834], [2.174, 0.802, 6.624], [2.664, 6.09, 11.245], [5.979, 4.816, 6.34], [10.334, 9.829, 8.219], [5.356, 10.391, 7.509], [4.13, 4.898, 8.936], [1.809, 9.721, 6.596], [2.974, 5.09, 12.449], [10.453, 2.263, 17.134], [3.577, 0.885, 5.804], [9.347, 0.842, 10.232], [2.809, 7.643, 11.475], [9.341, 8.701, 12.28], [8.545, 7.534, 8.189], [7.688, 5.713, 21.99], [0.407, 8.357, 17.708], [2.436, 6.832, 22.287], [0.538, 5.89, 18.568], [6.637, 3.994, 15.445], [9.438, 1.581, 22.288], [9.304, 6.977, 20.213], [7.686, 8.24, 21.798], [7.864, 0.423, 18.629], [4.186, 4.249, 23.387], [4.178, 2.992, 21.804], [5.937, 8.205, 23.75], [2.436, 1.584, 22.288], [4.11, 3.802, 18.567], [5.938, 6.831, 22.282], [4.186, 9.498, 23.385], [2.439, 5.398, 23.817], [2.585, 7.181, 20.177], [0.883, 2.856, 18.362], [0.683, 8.239, 21.801], [7.685, 9.38, 19.989], [0.728, 4.226, 19.838], [4.146, 5.756, 19.252], [5.94, 5.397, 23.811], [0.685, 2.99, 21.806], [5.757, 9.402, 19.881], [4.323, 1.961, 19.331], [5.938, 1.581, 22.287], [9.437, 2.954, 23.759], [2.434, 8.206, 23.756], [5.937, 0.145, 23.813], [2.438, 0.147, 23.815], [4.186, 0.466, 21.995], [7.686, 2.989, 21.803], [3.748, 0.158, 18.562], [5.082, 3.631, 16.71], [7.84, 5.745, 19.081], [0.618, 7.822, 19.654], [3.78, 8.967, 19.745], [3.871, 9.167, 15.852], [9.832, 9.592, 19.663], [0.686, 9.494, 23.386], [7.687, 9.494, 23.384], [9.438, 0.144, 23.815], [7.86, 8.349, 18.315], [9.599, 1.699, 20.222], [5.939, 6.32, 20.06], [7.893, 2.518, 19.262], [9.092, 4.285, 19.736], [7.688, 0.464, 21.997], [0.049, 6.619, 16.699], [6.836, 6.024, 15.597], [9.436, 8.202, 23.753], [0.752, 0.715, 19.594], [2.404, 1.707, 20.218], [7.688, 4.247, 23.383], [6.093, 1.77, 20.181], [9.436, 5.396, 23.812], [5.135, 5.739, 17.231], [0.688, 4.246, 23.39], [0.318, 0.631, 17.538], [5.936, 2.957, 23.755], [1.827, 9.548, 19.836], [0.688, 0.463, 21.995], [0.689, 5.711, 21.997], [2.436, 2.956, 23.76], [9.439, 6.83, 22.284], [4.178, 8.241, 21.801], [2.521, 4.758, 20.134], [4.186, 5.715, 21.996], [3.6, 3.113, 15.597], [10.268, 5.663, 14.972], [4.024, 7.68, 18.239], [8.112, 10.398, 15.774], [5.573, 4.648, 12.571], [0.431, 2.477, 15.64], [4.593, 8.493, 10.306], [8.408, 5.987, 17.149], [9.258, 9.627, 17.471], [1.851, 4.302, 14.378], [7.875, 3.421, 12.355], [9.434, 8.287, 15.733], [6.817, 8.135, 15.538], [3.845, 7.24, 16.115], [5.864, 9.898, 17.225], [5.293, 1.792, 17.451], [5.016, 6.27, 14.747], [8.362, 2.373, 14.675], [2.845, 0.844, 16.245], [2.015, 6.448, 16.114]]}, "structure_after_r2SCAN": {"cell_angstrom": [10.5, 10.5, 29.0], "elements": "O O O O Si O O Si Si Si O O Si O O O O Si Si O O O O O Si Si O Si O O O O O Si Si Si O Si Si Si Si O O O O O O Si O O O O O O O O O O Si Si Si O O Si O O Si O O O Si O O O Hf O O Hf O O O Hf O O Hf O Hf Hf O O O O Hf Hf Hf O O O Hf Hf O O O O O O O Hf Hf Hf Hf O O Hf Hf O O O O Hf O O Hf Hf O Hf O Hf O O O Hf O O O O O O Hf O O O O O O O Sr O Sr O Zr Sr O O O Zr Sr O O Sr Sr O", "tags": "010010111110011101101110100110101000000001110010011010100001000001101110212112121222212221121112211222222211111112221111121121121212121222221211111111111111111111", "positions_angstrom": [[6.782, 2.084, 7.423], [8.904, 8.644, 10.645], [2.41, 1.189, 8.22], [6.141, 0.869, 5.183], [9.523, 6.101, 13.443], [6.708, 7.78, 6.451], [6.89, 4.498, 18.347], [10.448, 0.938, 11.394], [10.409, 5.266, 9.728], [8.109, 9.209, 14.777], [8.961, 2.942, 17.079], [4.824, 8.987, 5.304], [7.979, 6.825, 6.87], [5.109, 2.444, 11.978], [4.187, 5.957, 10.162], [10.023, 3.777, 10.295], [10.348, 5.186, 8.105], [2.428, 0.482, 9.656], [8.213, 7.402, 9.798], [9.706, 1.882, 7.825], [1.374, 1.107, 10.682], [8.184, 9.252, 13.164], [9.141, 6.136, 10.253], [5.014, 4.557, 7.62], [4.835, 2.066, 10.491], [10.426, 5.354, 6.49], [1.465, 5.712, 6.038], [9.396, 3.598, 11.78], [2.194, 9.405, 9.246], [2.702, 5.34, 8.315], [10.112, 4.783, 12.683], [10.083, 3.88, 5.933], [10.452, 10.056, 12.231], [9.359, 0.531, 8.66], [7.016, 2.098, 5.81], [4.957, 0.007, 5.911], [5.346, 5.989, 5.361], [6.513, 0.741, 8.28], [1.21, 9.049, 7.943], [5.143, 7.518, 5.971], [9.977, 2.309, 6.279], [6.681, 7.305, 10.148], [10.099, 2.185, 12.368], [7.935, 6.212, 13.685], [9.336, 6.486, 5.994], [7.905, 10.429, 8.298], [3.845, 0.69, 10.367], [2.366, 6.455, 7.188], [0.948, 1.643, 5.944], [1.294, 5.801, 10.388], [6.096, 1.289, 9.727], [7.331, 5.355, 7.059], [10.078, 7.461, 12.748], [8.602, 1.874, 5.47], [4.238, 3.376, 9.644], [1.222, 7.476, 7.734], [6.362, 3.542, 5.41], [3.753, 7.246, 6.834], [2.174, 0.802, 6.624], [2.713, 6.139, 11.2], [5.979, 4.816, 6.34], [10.334, 9.829, 8.219], [5.356, 10.391, 7.509], [4.13, 4.898, 8.936], [1.809, 9.721, 6.596], [3.022, 5.046, 12.312], [10.52, 2.623, 16.871], [3.577, 0.885, 5.804], [9.348, 0.895, 10.221], [2.888, 7.659, 11.572], [9.408, 8.81, 12.159], [8.545, 7.534, 8.189], [7.763, 6.142, 21.71], [0.451, 8.745, 17.444], [2.511, 7.261, 22.007], [0.606, 6.283, 18.311], [6.618, 4.289, 15.192], [9.513, 2.01, 22.008], [9.394, 7.367, 19.946], [7.761, 8.668, 21.518], [7.943, 0.834, 18.337], [4.261, 4.677, 23.107], [4.253, 3.421, 21.524], [6.012, 8.634, 23.47], [2.511, 2.012, 22.008], [4.201, 4.14, 18.362], [6.013, 7.26, 22.002], [4.261, 9.926, 23.105], [2.514, 5.827, 23.537], [2.668, 7.572, 19.89], [0.947, 3.251, 18.069], [0.758, 8.668, 21.521], [7.71, 9.862, 19.733], [0.78, 4.602, 19.567], [4.204, 6.13, 18.977], [6.015, 5.826, 23.531], [0.76, 3.418, 21.526], [5.781, 9.873, 19.602], [4.404, 2.286, 19.057], [6.013, 2.01, 22.007], [9.512, 3.382, 23.479], [2.509, 8.634, 23.476], [6.012, 0.574, 23.534], [2.513, 0.576, 23.535], [4.261, 0.895, 21.715], [7.761, 3.418, 21.523], [3.781, 0.525, 18.2], [5.11, 3.938, 16.495], [7.899, 6.172, 18.849], [0.688, 8.218, 19.382], [3.838, 9.344, 19.418], [3.917, 9.504, 15.502], [9.887, 9.985, 19.403], [0.762, 9.923, 23.106], [7.762, 9.922, 23.104], [9.513, 0.573, 23.535], [7.895, 8.757, 18.106], [9.665, 2.117, 19.942], [5.984, 6.758, 19.783], [7.949, 2.937, 18.96], [9.159, 4.688, 19.444], [7.762, 0.893, 21.717], [0.082, 6.975, 16.468], [6.835, 6.32, 15.379], [9.511, 8.631, 23.473], [0.809, 1.092, 19.34], [2.475, 2.089, 19.936], [7.764, 4.676, 23.103], [6.177, 2.174, 19.925], [9.511, 5.825, 23.533], [5.143, 6.071, 16.937], [0.762, 4.674, 23.11], [0.336, 0.999, 17.29], [6.011, 3.385, 23.475], [1.9, 9.938, 19.561], [0.762, 0.891, 21.716], [0.764, 6.14, 21.717], [2.511, 3.385, 23.48], [9.514, 7.259, 22.004], [4.253, 8.67, 21.521], [2.573, 5.153, 19.834], [4.261, 6.144, 21.716], [3.617, 3.351, 15.436], [10.243, 5.848, 14.866], [4.089, 8.058, 17.918], [8.114, 10.695, 15.504], [5.587, 4.712, 12.47], [0.512, 2.744, 15.371], [4.706, 8.558, 10.492], [8.421, 6.387, 16.921], [9.29, 9.989, 17.226], [1.875, 4.589, 14.286], [7.884, 3.556, 12.214], [9.462, 8.609, 15.5], [6.827, 8.423, 15.344], [3.88, 7.591, 15.783], [5.881, 10.258, 16.924], [5.509, 2.166, 17.264], [5.049, 6.587, 14.443], [8.346, 2.642, 14.552], [2.745, 1.09, 15.823], [2.033, 6.826, 15.816]]}, "run_times": ["melt and quench of 2 cells with the learned potential PET-MAD, 64 runs (162 atoms): 3,407 to 6,170 s each on 4 vCPUs (AMD EPYC).", "r²SCAN relaxation, 128 runs (162 atoms): 111 to 1,262 s each on 16 vCPUs (AMD EPYC, Intel Xeon).", "HSE06 single point, 4 runs (162 atoms): 439 to 702 s each on 16 vCPUs (AMD EPYC)."]}